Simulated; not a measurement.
{"formula": "Nb2Mo4Si5", "space_group": "Ibam", "property": "relaxed structure and formation energy", "method": {"name": "r²SCAN", "program": "dft", "known_error": "On alloys and other crystals with few anions or none in our tests, it missed measured formation enthalpies by 0.05 eV per atom and volumes by 1.5% on average. Its competing phases and elements may have used any of our builds. Put on one zero, their energies agreed within 0.13 meV per atom in nine of ten, but about one magnetic run in fifty ended in another state."}, "notes": ["A learned potential took the relaxation's first steps, and DFT finished it. No distortion of lower symmetry was looked for, except any that an order of spins or orbitals brings, so the crystal may be unstable against one.", "The hull is built from a list of measured and predicted phases of these elements, in the same method. Most of those were relaxed by a learned potential and then loosely by DFT, which in a few left the potential's cell as it was.", "In our tests the cohesive energies of 22 transition metals missed by 0.4 eV per atom on average, and a compound carries its elements' errors in proportion.", "The states at the Fermi level are averaged over about 0.1 eV.", "A label such as Mo1 counts that element's sites, in the structure's order.", "The formation energy is relative to bcc Nb, bcc Mo and diamond Si.", "Our list of phases has no other structure of this formula, so none was compared."], "values": {"formation_energy_eV_per_atom": -0.503, "energy_above_hull_meV_per_atom": 23, "cohesive_energy_eV_per_atom": 5.84, "band_gap_eV": 0.0, "states_at_fermi_level_per_eV_per_atom": 0.59, "unenhanced_sommerfeld_coefficient_mJ_per_K2_per_mol_of_atoms": 1.4, "density_g_per_cm3": 7.35, "volume_Å3_per_atom": 14.58, "magnetic_order": "none", "dimensions_of_bonding": 3, "is_polar": false, "nearest_neighbours_Å": {"Mo–Si": 2.41, "Si–Si": 2.41, "Nb–Si": 2.66}, "neighbours": {"Nb": "7 Si at 2.66 to 2.86 Å, 7 Mo at 3.04 to 3.32 Å and 2 Nb at 3.15 Å", "Mo1": "6 Si (2 at 2.53, 2 at 2.57 and 2 at 2.63 Å), 4 Mo (2 at 2.54 and 2 at 3.14 Å) and 4 Nb (2 at 3.13 and 2 at 3.32 Å)", "Mo2": "7 Si (5 at 2.41 to 2.54 and 2 at 2.85 Å), 3 Nb (2 at 3.04 and 1 at 3.18 Å) and 4 Mo (2 at 3.14 and 2 at 3.23 Å)", "Si1": "2 Si at 2.54 Å, 4 Mo at 2.54 Å and 4 Nb at 2.79 Å", "Si2": "3 Si (1 at 2.41 and 2 at 2.82 Å), 6 Mo (1 at 2.41, 3 at 2.53 and 2 at 2.85 Å) and 1 Nb at 2.66 Å", "Si3": "5 Mo (1 at 2.48, 2 at 2.57 and 2 at 2.63 Å), 4 Nb (1 at 2.75, 1 at 2.77 and 2 at 2.86 Å) and 2 Si at 2.91 Å"}, "lowest_mixture_of_other_formulas": [{"formula": "NbMoSi", "space_group": "P-62m", "share_of_atoms": 0.545, "formation_energy_eV_per_atom": -0.586, "structure_is_from": "OQMD"}, {"formula": "MoSi2", "space_group": "I4/mmm", "share_of_atoms": 0.351, "formation_energy_eV_per_atom": -0.471, "structure_is_from": "the Materials Project"}, {"formula": "Mo5Si3", "space_group": "I4/mcm", "share_of_atoms": 0.104, "formation_energy_eV_per_atom": -0.399, "structure_is_from": "the Materials Project"}], "energy_above_that_mixture_meV_per_atom": 23}, "structure": {"cell": {"a": 7.761, "b": 16.301, "c": 5.072}, "sites": [["Nb", "8j", 0.1199, 0.1416, 0], ["Mo", "8g", 0, 0.3076, 0.25], ["Mo", "8j", 0.2469, 0.4388, 0], ["Si", "4a", 0, 0, 0.25], ["Si", "8j", 0.0794, 0.5635, 0], ["Si", "8j", 0.2055, 0.7882, 0]], "relaxed_in": "r²SCAN", "before_relaxation": {"source": "a guess, made by putting other elements into another crystal's structure, and relaxing or resizing it with learned potentials", "space_group": "Ibam", "cell": {"a": 7.78, "b": 16.342, "c": 5.062}, "sites": [["Nb", "8j", 0.1195, 0.1414, 0], ["Mo", "8g", 0, 0.3078, 0.25], ["Mo", "8j", 0.2475, 0.4378, 0], ["Si", "4a", 0, 0, 0.25], ["Si", "8j", 0.081, 0.5635, 0], ["Si", "8j", 0.2056, 0.7871, 0]]}}, "notes_on_the_results": {"notes": ["The relaxed crystal is itself among the listed phases, one built by analogy with a form of Nb₂Cr₄Si₅.", "No lower state came from starting with parallel or opposed spins."]}, "run_times": {"relaxation_and_ground_state": ["The learned potential PET-MAD, first guess at the structure, which DFT may not use (22 atoms): 13 s on 4 vCPUs (AMD EPYC).", "r²SCAN single point, 2 runs (22 atoms): 24 s (120 k-points, light settings) and 34 s (36 k-points, spin-polarised) on 4 vCPUs (Intel Xeon).", "r²SCAN single point, 11 runs: from 10 s (22 atoms, 120 k-points, spin-polarised, light settings) to 28 s (44 atoms, 60 k-points, spin-polarised, light settings) on 16 vCPUs (AMD EPYC), summing to 2.9 min.", "r²SCAN relaxation (22 atoms, 135 k-points, 4 steps): 14 s on 16 vCPUs (AMD EPYC).", "r²SCAN single point with band energies (22 atoms, 135 k-points, bands at 136 k-points): 22 s on 16 vCPUs (AMD EPYC).", "Together these used 61 vCPU-minutes."]}}